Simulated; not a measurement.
{"formula": "Zr3Mn2Rh", "space_group": "P4/mmm", "property": "relaxed structure and formation energy", "method": {"name": "r²SCAN", "program": "dft", "known_error": "On magnetic metals in our tests, it missed measured formation enthalpies by 0.08 eV per atom and volumes by 2% on average. Its competing phases and elements may have used any of our builds. Put on one zero, their energies agreed within 0.13 meV per atom in nine of ten, but about one magnetic run in fifty ended in another state."}, "notes": ["A learned potential took the relaxation's first steps, and DFT finished it. No distortion of lower symmetry was looked for, except any that an order of spins or orbitals brings, so the crystal may be unstable against one.", "The hull is built from a list of measured and predicted phases of these elements, in the same method. Most of those were relaxed by a learned potential and then loosely by DFT, which in a few left the potential's cell as it was.", "In our tests the cohesive energies of 22 transition metals missed by 0.4 eV per atom on average, and a compound carries its elements' errors in proportion.", "The states at the Fermi level are averaged over about 0.1 eV.", "A label such as Zr1 counts that element's sites, in the structure's order.", "The formation energy is relative to ω-Zr (lower in r²SCAN than its usual form), antiferromagnetic δ-Mn (lower in r²SCAN than its usual form) and fcc Rh.", "Our list of phases has no other structure of this formula, so none was compared.", "r²SCAN can give a metal moments that are too large, or that the real one lacks, and can choose the wrong order.", "r²SCAN's large moments on Mn made several metals' volumes over 5% too large in our tests."], "caution": "Some of these results are doubtful; see the notes after them.", "values": {"formation_energy_eV_per_atom": -0.293, "energy_above_hull_meV_per_atom": 88, "cohesive_energy_eV_per_atom": 5.12, "band_gap_eV": 0.0, "states_at_fermi_level_per_eV_per_atom": 0.88, "unenhanced_sommerfeld_coefficient_mJ_per_K2_per_mol_of_atoms": 2.07, "density_g_per_cm3": 7.35, "volume_Å3_per_atom": 18.32, "magnetic_order": "antiferromagnetic", "kind_of_order_is_decided_in_this_method": false, "net_moment_μB_per_formula_unit": 0.0, "dimensions_of_bonding": 3, "is_polar": false, "nearest_neighbours_Å": {"Zr–Rh": 2.84, "Zr–Mn": 2.86}, "neighbours": {"Zr1": "8 Mn at 2.94 Å and 6 Zr (4 at 3.26 and 2 at 3.53 Å)", "Zr2": "4 Rh at 2.84 Å, 4 Mn at 2.86 Å and 6 Zr (4 at 3.26, 1 at 3.31 and 1 at 3.53 Å)", "Mn": "8 Zr (4 at 2.86 and 4 at 2.94 Å), 4 Mn at 3.26 Å and 1 Rh at 3.36 Å", "Rh": "8 Zr at 2.84 Å, 4 Rh at 3.26 Å and 2 Mn at 3.36 Å"}, "lowest_mixture_of_other_formulas": [{"formula": "ZrMn2", "space_group": "P6_3/mmc", "share_of_atoms": 0.5, "formation_energy_eV_per_atom": -0.171, "structure_is_from": "the Materials Project"}, {"formula": "Zr2Rh", "space_group": "I4/mmm", "share_of_atoms": 0.5, "formation_energy_eV_per_atom": -0.591, "structure_is_by_analogy": true}], "energy_above_that_mixture_meV_per_atom": 88}, "structure": {"cell": {"a": 3.256, "c": 10.367}, "sites": [["Zr", "1a", 0, 0, 0], ["Zr", "2g", 0, 0, 0.3404], ["Mn", "2h", 0.5, 0.5, 0.1762], ["Rh", "1d", 0.5, 0.5, 0.5]], "relaxed_in": "r²SCAN", "before_relaxation": {"source": "a guess, made by putting other elements into a known structure and scaling its cell", "space_group": "P4/mmm", "cell": {"a": 3.214, "c": 9.603}, "sites": [["Zr", "1a", 0, 0, 0], ["Zr", "2g", 0, 0, 0.3287], ["Mn", "2h", 0.5, 0.5, 0.1699], ["Rh", "1d", 0.5, 0.5, 0.5]]}}, "notes_on_the_results": {"notes": ["The Zr₂Rh in the mixture lies 7 meV per atom below a measured form, which is in space group I4/mcm (COD 1524522).", "The magnetic order is undecided, since the lowest states are too close to rank with confidence."]}, "run_times": {"relaxation_and_ground_state": ["The learned potential PET-OMat, first guess at the structure, which DFT may not use (6 atoms): 8 s on 4 vCPUs (AMD EPYC).", "r²SCAN single point, 6 runs (spin-polarised): from 13 s (6 atoms, 100 k-points) to 62 s (12 atoms, 200 k-points, light settings) on 4 vCPUs (AMD EPYC), summing to 3.2 min.", "r²SCAN relaxation, 7 runs (spin-polarised): from 8 s (6 atoms, 384 k-points, 2 steps) to 23 s (6 atoms, 384 k-points, 8 steps) on 16 vCPUs (AMD EPYC), summing to 1.8 min.", "r²SCAN single point, 17 runs (spin-polarised): from 12 s (6 atoms, 288 k-points, light settings) to 36 s (12 atoms, 144 k-points, light settings) on 4 vCPUs (AMD EPYC), summing to 6.5 min.", "r²SCAN single point, 2 runs (spin-polarised): 16 s (12 atoms, 484 k-points) and 25 s (24 atoms, 96 k-points, light settings) on 16 vCPUs (AMD EPYC).", "r²SCAN single point with band energies (12 atoms, 484 k-points, bands at 120 k-points, spin-polarised): 26 s on 16 vCPUs (AMD EPYC).", "Together these used 85 vCPU-minutes."]}}